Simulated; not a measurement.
{"formula": "C13H22O", "space_group": "P2_1", "property": "relaxed structure and formation energy", "method": {"name": "r²SCAN+rVV10", "program": "dft", "known_error": "On molecular and organic crystals with hydrogen in our tests, none with a Hubbard U, it put 14 formation energies 0.1 eV per atom below their measured enthalpies, and made volumes 5% too small, on average. Its competing phases and elements may have used any of our builds. Put on one zero, their energies agreed within 0.13 meV per atom in nine of ten, but about one magnetic run in fifty ended in another state."}, "notes": ["The hull is built from a list of measured and predicted phases of these elements, in the same method. Most of those were relaxed by a learned potential and then loosely by DFT, which in a few left the potential's cell as it was.", "The formation energy leaves out zero-point energy, which matters with so much hydrogen.", "The cohesive energy is relative to free atoms, and not to free molecules.", "An organic compound can lie far above the hull and still keep, since its bonds change only over high barriers.", "The groups are judged by their atoms' distances, and leave out bonds to metals.", "A label such as C1 counts that element's sites, in the structure's order.", "The formation energy is relative to graphite, H₂ molecules and O₂ molecules.", "Our list of phases has no other structure of this formula, so none was compared.", "In a crystal of molecules, the gap in r²SCAN+rVV10 was typically 35 to 45% narrower than by G₀W₀ in our tests."], "structure": {"cell": {"a": 7.165, "b": 6.105, "c": 13.088, "beta": 104.73}, "sites": [["C", "2a", 0.0114, 0, 0.2902], ["C", "2a", 0.0002, 0.0613, 0.859], ["C", "2a", 0.0575, 0.7566, 0.3125], ["C", "2a", 0.0915, 0.115, 0.7662], ["C", "2a", 0.0744, 0.7051, 0.4286], ["C", "2a", 0.1994, 0.6739, 0.1673], ["C", "2a", 0.2461, 0.683, 0.2875], ["C", "2a", 0.2529, 0.8133, 0.501], ["C", "2a", 0.2869, 0.5491, 0.002], ["C", "2a", 0.3535, 0.5635, 0.1221], ["C", "2a", 0.4171, 0.3392, 0.1703], ["C", "2a", 0.4215, 0.8106, 0.3479], ["C", "2a", 0.4371, 0.8041, 0.4652], ["H", "2a", 0.0041, 0.5401, 0.7928], ["H", "2a", -0.0192, 0.8844, 0.8638], ["H", "2a", 0.0547, 0.2585, 0.5479], ["H", "2a", 0.1208, 0.9641, 0.7279], ["H", "2a", 0.0915, 0.1121, 0.9355], ["H", "2a", 0.1203, 0.1092, 0.3379], ["H", "2a", 0.0864, 0.5275, 0.4394], ["H", "2a", 0.1266, 0.5377, 0.6922], ["H", "2a", 0.1573, 0.448, 0.9775], ["H", "2a", 0.1828, 0.8419, 0.136], ["H", "2a", 0.2286, 0.2016, 0.7931], ["H", "2a", 0.2277, 0.9897, 0.5069], ["H", "2a", 0.2974, 0.2222, 0.1535], ["H", "2a", 0.2525, 0.7112, 0.9668], ["H", "2a", 0.2665, 0.5129, 0.3154], ["H", "2a", 0.2838, 0.7491, 0.5815], ["H", "2a", 0.398, 0.476, 0.9689], ["H", "2a", 0.4098, 0.9843, 0.325], ["H", "2a", 0.4736, 0.3474, 0.256], ["H", "2a", 0.4429, 0.2493, 0.6651], ["H", "2a", 0.4804, 0.671, 0.1417], ["H", "2a", 0.5303, 0.2723, 0.1372], ["O", "2a", 0.4058, 0.3033, 0.4705]], "relaxed_in": "r²SCAN+rVV10", "before_relaxation": {"source": "a measured one from the Crystallography Open Database", "space_group": "P2_1", "cell": {"a": 7.291, "b": 6.484, "c": 13.31, "beta": 104.68}, "sites": [["C", "2a", 0.0045, 0, 0.2982], ["C", "2a", 0.0067, 0.117, 0.8489], ["C", "2a", 0.0636, 0.7744, 0.3236], ["C", "2a", 0.0764, 0.1282, 0.7496], ["C", "2a", 0.0873, 0.7287, 0.4386], ["C", "2a", 0.1976, 0.7056, 0.1767], ["C", "2a", 0.2477, 0.7121, 0.2945], ["C", "2a", 0.2614, 0.8445, 0.5059], ["C", "2a", 0.281, 0.6109, 0.0103], ["C", "2a", 0.3403, 0.5951, 0.1285], ["C", "2a", 0.374, 0.3678, 0.1617], ["C", "2a", 0.4195, 0.8432, 0.3529], ["C", "2a", 0.4394, 0.8318, 0.468], ["H", "2a", 0.0062, 0.5264, 0.7756], ["H", "2a", 0.007, 0.9723, 0.8726], ["H", "2a", 0.0284, 0.2719, 0.5409], ["H", "2a", 0.0749, 0.9899, 0.7179], ["H", "2a", 0.091, 0.1987, 0.9048], ["H", "2a", 0.1003, 0.092, 0.3404], ["H", "2a", 0.1039, 0.5785, 0.4508], ["H", "2a", 0.1181, 0.5254, 0.6866], ["H", "2a", 0.1606, 0.5383, 0.9837], ["H", "2a", 0.1885, 0.8515, 0.1516], ["H", "2a", 0.2071, 0.1837, 0.7647], ["H", "2a", 0.2274, 0.9916, 0.5095], ["H", "2a", 0.2584, 0.2881, 0.1329], ["H", "2a", 0.2656, 0.7564, 0.9899], ["H", "2a", 0.2755, 0.5667, 0.3187], ["H", "2a", 0.2893, 0.7884, 0.5774], ["H", "2a", 0.3787, 0.5483, 0.9813], ["H", "2a", 0.4011, 0.9884, 0.3295], ["H", "2a", 0.4068, 0.3588, 0.2377], ["H", "2a", 0.4634, 0.2912, 0.6632], ["H", "2a", 0.4644, 0.6684, 0.1527], ["H", "2a", 0.4781, 0.3119, 0.1358], ["O", "2a", 0.4045, 0.3217, 0.4716]]}}, "values": {"formation_energy_eV_per_atom": -0.19, "energy_above_hull_meV_per_atom": 78, "cohesive_energy_eV_per_atom": 4.48, "band_gap_eV": 4.02, "gap_is_direct": true, "least_direct_gap_eV": 4.02, "density_g_per_cm3": 1.17, "volume_Å3_per_atom": 7.69, "magnetic_order": "none", "covalent_groups_of_non_metals_per_formula_unit": {"C13H22O": 1}, "dimensions_of_bonding": 0, "is_polar": true, "nearest_neighbours_Å": {"C–H": 1.09, "C–O": 1.22, "C–C": 1.51}, "neighbours": {"C1, C9 and C11": "3 H at 1.09 Å and 1 C at 1.52 to 1.53 Å", "C2, C4, C5, C8 and C12": "2 H at 1.09 to 1.10 Å (106 to 108° apart) and 2 C at 1.51 to 1.55 Å (C–C–C 106 to 117°)", "C3": "4 C (2 at 1.53, 1 at 1.54 and 1 at 1.55 Å)", "C6, C7 and C10": "1 H at 1.10 Å and 3 C at 1.52 to 1.55 Å", "C13": "1 O at 1.22 Å and 2 C at 1.51 Å", "H1, H2, H3, H4, H5, H6, H7, H8, H9, H10, H11, H12, H13, H14, H15, H16, H17, H18, H19, H20, H21 and H22": "1 C at 1.09 to 1.10 Å", "O": "1 C at 1.22 Å"}, "lowest_mixture_of_other_formulas": [{"formula": "CH4", "space_group": "I-43m", "share_of_atoms": 0.694, "formation_energy_eV_per_atom": -0.258, "structure_is_from": "the Materials Project"}, {"formula": "C", "share_of_atoms": 0.222}, {"formula": "H2O", "space_group": "R-3", "share_of_atoms": 0.083, "formation_energy_eV_per_atom": -1.067, "structure_is_from": "the Materials Project"}], "energy_above_that_mixture_meV_per_atom": 78}, "measured": ["Measured at 173 K: a = 7.291 Å, b = 6.484 Å, c = 13.310 Å and β = 104.68° (Journal of Organic Chemistry, 2012; COD 4027267). The relaxed volume is 9.0% smaller. In the measured cell, the relaxed fractional coordinates put the farthest atom 0.55 Å from its measured place."], "notes_on_the_results": {"notes": ["DFT reaches this structure both by itself and after a learned potential has taken the relaxation's first steps. No distortion of lower symmetry was looked for, except any that an order of spins or orbitals brings, so the crystal may be unstable against one.", "Its volume ends 9% smaller than in the measured structure from which it began. The calculation leaves out thermal and zero-point expansion.", "The strongest bonds, judged by their lengths, form separate C₁₃H₂₂O groups, and the shortest contact between those is H–H at 2.05 Å. Between atoms other than H it is C–O at 3.06 Å.", "No moments survive from a start with parallel spins.", "The band gap is direct, at a point near k = (0.43, 0, −0.17). The conduction bands are as low at the zone-boundary point k = (0.5, 0, 0), to within 0.01 eV. Here k is in the reciprocal axes of the conventional cell."]}, "run_times": {"relaxation_and_ground_state": ["The learned potential PET-MAD, first guess at the structure, which DFT may not use (72 atoms): 35 s on 4 vCPUs (Intel Xeon).", "r²SCAN+rVV10 single point, 2 runs (72 atoms, 18 k-points, spin-polarised): 16 to 17 s each on 16 vCPUs (AMD EPYC).", "r²SCAN+rVV10 relaxation, 5 runs (72 atoms): from 13 s (18 k-points, 2 steps) to 36 s (72 k-points, 2 steps) on 16 vCPUs, summing to 2.0 min.", "r²SCAN+rVV10 single point with band energies, 3 runs (72 atoms, 18 k-points): from 14 s (bands at 22 k-points) to 61 s (bands at 70 k-points) on 16 vCPUs, summing to 89 s.", "Together these used 67 vCPU-minutes."]}}